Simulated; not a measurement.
{"material": "amorphous SiO₂/largely crystalline HfO₂ with an oxide layer of 75% Y and 25% Rb", "family": "dipole layers between amorphous silica and largely crystalline hafnia", "design": {"dopant": "Y", "codopant": "Rb", "share": 25}, "added_cations_1e14_per_cm2": {"Rb": 1.81, "Y": 5.44}, "method": "Learned potentials made this structure. NEP89 quenched the two films, and PET-MAD relaxed them, and then, with every mass set to 25 u, melted the middle of the stack at 5000 K, held it at 3200 K for 4.5 ps, cooled it to 1400 K in 9 ps and then to 100 K, and relaxed it. r²SCAN at 500 eV (PAW, Γ point, dipole correction) then relaxed it for up to 12 steps, towards 0.12 eV/Å. Atoms tagged 0 stayed where the potentials put them, and those tagged 2 moved as one body. The undoped stacks' and crystalline oxides' values were calculated beforehand in the DFT code, with the same PAW files. A threshold shift is the vacuum step of a blank, which is the same stack with a layer of HfO₂, less this stack's.", "check_against_measurements": "This method missed its check: for six elements, differences between mean shifts were 0.32 V off, where 0.25 was allowed and predicting no change gives 0.44. That supports a large change's direction, and not its size. The other quantities are unchecked. No measured shift was compared for Rb. Measured with Y alone, in other stacks: −0.14 V for 0.1 nm of its oxide, and −0.22 V for 0.7 nm (Zheng et al., IEEE Transactions on Electron Devices, 2022).", "limits": "There is no silicon channel, gate metal or fixed charge, and the layer was put at the interface by hand. The potentials have no explicit long-range electrostatics. PET-MAD's energies favour large dipoles more than r²SCAN's do, so it probably exaggerates differences between layers. The slab's free faces can set its gap. The melt's height is fixed by an assumed volume for each oxide, which the added thickness mostly repeats.", "note": "This is one small glass. Its step scatters from glass to glass by 0.6 to 1.2 V, depending on the layer, so only the mean of many is a prediction. A state's shares are as the DFT code divides it among the atoms, and another division would give other shares.", "zero_of_the_shifts": "The blank only adds HfO₂ to HfO₂, which should shift nothing, yet its vacuum step lies 0.26 ± 0.05 V from that of the stack with no layer, for an unknown cause. So the zero of these shifts is unsure by about that much, and those from the blank were mostly more negative than the measured ones.", "threshold_shift_of_all_cells_V": {"mean": -1.014, "standard_error": 0.09, "cells": 125, "mean_from_the_stack_with_no_layer": -0.749}, "r2SCAN": {"vacuum_step_hafnia_less_silica_eV": -0.711, "slab_gap_eV": 4.168, "highest_filled_state_shares": {"O": 0.95, "Si": 0.02, "Hf": 0.01, "Rb": 0.0, "Y": 0.02}, "lowest_empty_state_shares": {"O": 0.6, "Si": 0.15, "Hf": 0.04, "Rb": 0.02, "Y": 0.18}, "threshold_shift_V": -0.206, "largest_force_left_eV_per_angstrom": 0.124, "dopants": {"Rb": {"effective_coordination_number": 6.23, "oxygen_bond_angstrom": 2.853, "share_of_its_oxygens_on_Si": 0.62, "share_of_its_oxygens_on_Hf": 0.46}, "Y": {"effective_coordination_number": 4.52, "oxygen_bond_angstrom": 2.213, "share_of_its_oxygens_on_Si": 0.59, "share_of_its_oxygens_on_Hf": 0.41}}, "Si_O_Si_bridges": 40, "oxygens_on_one_Si": 16, "O_O_bonds": 0}, "structure_from_the_learned_potentials": {"cell_angstrom": [10.5, 10.5, 30.0], "elements": "O O O O O O O O O O Si O O Si O Si O Si Si Si O O Si O Si Si O O O O O O O O O Si Si Si Si O O O O Si Si Si Si O O O O O O Si O Si Si Si O Si Si O O O Si O O O O O O O O O Hf O O Hf O O O O Hf Hf O Hf Hf O O O O O O O Hf Hf Hf O O O Hf O O O O Hf O O O O O Hf Hf O O O O Hf O O O Hf Hf O O Hf Hf O O O Hf O Hf O O Hf Hf O Hf O Hf O O O Rb O Y Y Rb O O O O O O Y O Y Y Y O O", "tags": "111111010110011001101100110001111110100000001100101011010100010101000000212212122222111121121111122112211112221212222211212122112222211111212211111111111111111111", "positions_angstrom": [[5.25, 1.809, 12.57], [2.182, 5.532, 12.148], [9.231, 10.07, 11.026], [1.201, 0.449, 10.329], [0.954, 7.595, 12.921], [9.995, 5.636, 11.467], [4.453, 9.65, 7.05], [9.924, 3.71, 16.834], [8.537, 1.467, 6.602], [8.009, 7.147, 10.566], [7.093, 8.796, 17.293], [7.376, 3.233, 5.289], [0.946, 4.693, 7.291], [3.66, 5.322, 11.592], [5.518, 0.058, 10.791], [6.876, 3.673, 9.212], [5.668, 2.308, 6.814], [4.22, 0.887, 11.745], [1.54, 2.033, 10.591], [7.638, 4.477, 6.33], [7.725, 4.542, 10.322], [6.957, 2.105, 9.735], [7.037, 1.801, 6.074], [3.736, 7.984, 9.109], [5.331, 3.181, 13.46], [10.3, 10.272, 9.865], [4.227, 7.091, 6.703], [0.634, 2.072, 6.882], [2.06, 8.692, 7.184], [0.663, 7.426, 15.443], [8.472, 9.087, 16.533], [3.577, 5.303, 9.941], [1.901, 1.726, 14.817], [0.516, 2.709, 11.623], [8.32, 7.379, 20.043], [10.15, 5.696, 7.314], [1.36, 8.355, 14.354], [1.544, 3.213, 7.62], [5.978, 0.838, 9.461], [6.539, 0.26, 5.697], [0.088, 8.867, 9.016], [5.784, 6.479, 8.679], [7.687, 3.846, 7.828], [4.573, 2.698, 7.94], [3.066, 2.474, 15.737], [4.478, 6.653, 9.68], [0.469, 8.68, 7.434], [9.09, 5.178, 6.189], [4.584, 6.822, 11.38], [5.279, 3.87, 8.854], [3.585, 10.128, 12.439], [10.352, 9.984, 6.658], [3.118, 1.914, 11.113], [0.502, 0.916, 15.042], [9.738, 0.863, 8.789], [0.666, 5.995, 12.621], [5.798, 6.813, 7.072], [8.826, 5.828, 10.274], [4.536, 1.378, 8.895], [9.944, 0.983, 7.188], [3.575, 8.362, 7.52], [2.959, 8.435, 14.717], [6.461, 5.6, 6.243], [4.431, 2.822, 14.793], [6.073, 9.755, 6.913], [4.548, 4.369, 12.521], [9.519, 5.755, 8.807], [6.605, 8.215, 6.761], [3.15, 3.108, 7.279], [6.627, 10.364, 8.329], [1.504, 2.949, 9.207], [10.481, 7.232, 6.917], [4.602, 1.3, 22.894], [9.822, 1.664, 14.231], [1.099, 8.021, 24.284], [1.097, 9.275, 22.7], [7.278, 9.721, 18.732], [6.348, 5.436, 23.183], [6.481, 2.639, 20.688], [1.102, 6.549, 22.896], [6.348, 4.062, 24.654], [8.095, 9.277, 22.701], [9.849, 5.438, 23.183], [4.601, 2.769, 24.285], [4.665, 5.282, 19.119], [1.163, 3.757, 20.469], [9.893, 2.201, 17.953], [9.896, 5.125, 21.079], [8.098, 6.552, 22.893], [9.765, 2.791, 20.083], [1.866, 10.035, 18.619], [1.102, 4.024, 22.704], [6.896, 7.23, 17.677], [6.353, 0.042, 21.016], [2.951, 6.457, 19.266], [1.195, 9.359, 20.468], [2.981, 1.347, 18.976], [2.851, 1.622, 24.711], [2.848, 4.063, 24.662], [9.803, 6.514, 17.346], [8.12, 3.805, 20.625], [9.844, 1.623, 24.711], [2.851, 6.873, 24.711], [7.96, 5.042, 19.09], [1.283, 2.419, 18.768], [6.359, 6.563, 19.493], [2.4, 7.219, 17.511], [6.348, 9.313, 24.659], [8.099, 1.305, 22.885], [4.599, 6.552, 22.892], [2.871, 0.044, 21.012], [9.846, 0.187, 23.184], [4.643, 3.82, 20.546], [6.348, 6.871, 24.71], [9.849, 6.873, 24.709], [4.605, 9.276, 22.699], [4.596, 4.024, 22.702], [2.848, 0.187, 23.183], [2.858, 5.156, 21.028], [2.726, 7.956, 20.653], [1.098, 1.3, 22.9], [4.496, 9.12, 20.562], [4.6, 8.021, 24.283], [9.802, 10.158, 20.949], [2.849, 9.314, 24.652], [8.099, 2.771, 24.28], [6.3, 1.193, 19.238], [6.335, 5.169, 21.106], [8.099, 4.029, 22.698], [6.354, 1.62, 24.708], [8.098, 8.022, 24.285], [9.847, 4.065, 24.655], [6.351, 0.184, 23.183], [2.913, 2.675, 20.64], [0.029, 0.747, 16.622], [9.759, 6.214, 19.246], [7.964, 9.197, 20.62], [0.191, 5.053, 13.852], [1.099, 2.773, 24.288], [4.591, 10.412, 18.964], [2.85, 5.435, 23.188], [9.844, 9.314, 24.656], [0.254, 7.996, 19.363], [5.748, 9.303, 16.528], [7.114, 4.505, 16.494], [6.879, 3.5, 13.716], [0.9, 5.32, 16.339], [4.47, 8.394, 13.141], [7.223, 0.537, 14.84], [4.574, 7.807, 18.942], [0.7, 9.84, 14.552], [4.756, 2.479, 18.919], [7.863, 1.95, 18.263], [6.158, 8.004, 20.913], [1.169, 5.214, 19.03], [3.702, 9.065, 17.203], [3.372, 1.33, 16.89], [7.44, 9.019, 11.284], [10.48, 8.626, 17.132], [9.524, 3.32, 12.989], [6.464, 8.865, 13.096], [2.536, 3.892, 16.254]]}, "structure_after_r2SCAN": {"cell_angstrom": [10.5, 10.5, 30.0], "elements": "O O O O O O O O O O Si O O Si O Si O Si Si Si O O Si O Si Si O O O O O O O O O Si Si Si Si O O O O Si Si Si Si O O O O O O Si O Si Si Si O Si Si O O O Si O O O O O O O O O Hf O O Hf O O O O Hf Hf O Hf Hf O O O O O O O Hf Hf Hf O O O Hf O O O O Hf O O O O O Hf Hf O O O O Hf O O O Hf Hf O O Hf Hf O O O Hf O Hf O O Hf Hf O Hf O Hf O O O Rb O Y Y Rb O O O O O O Y O Y Y Y O O", "tags": "111111010110011001101100110001111110100000001100101011010100010101000000212212122222111121121111122112211112221212222211212122112222211111212211111111111111111111", "positions_angstrom": [[5.254, 1.816, 12.475], [2.092, 5.576, 12.058], [9.202, 10.064, 11.001], [1.19, 0.416, 10.31], [0.745, 7.618, 12.655], [9.921, 5.564, 11.375], [4.453, 9.65, 7.05], [9.504, 3.668, 16.444], [8.537, 1.467, 6.602], [7.952, 7.148, 10.515], [6.494, 8.714, 16.819], [7.376, 3.233, 5.289], [0.946, 4.693, 7.291], [3.58, 5.396, 11.522], [5.514, 0.018, 10.767], [6.876, 3.673, 9.212], [5.668, 2.308, 6.814], [4.237, 0.803, 11.75], [1.552, 1.99, 10.568], [7.638, 4.477, 6.33], [7.709, 4.53, 10.325], [6.959, 2.104, 9.728], [7.037, 1.801, 6.074], [3.736, 7.984, 9.109], [5.1, 3.188, 13.357], [10.282, 10.259, 9.86], [4.227, 7.091, 6.703], [0.634, 2.072, 6.882], [2.06, 8.692, 7.184], [0.192, 7.58, 15.117], [7.901, 9.03, 16.141], [3.529, 5.357, 9.874], [1.434, 1.872, 14.477], [0.528, 2.707, 11.565], [7.742, 7.35, 19.51], [10.15, 5.696, 7.314], [1.044, 8.427, 14.066], [1.544, 3.213, 7.62], [5.978, 0.838, 9.461], [6.539, 0.26, 5.697], [0.088, 8.867, 9.016], [5.784, 6.479, 8.679], [7.687, 3.846, 7.828], [4.573, 2.698, 7.94], [2.638, 2.489, 15.438], [4.484, 6.677, 9.694], [0.469, 8.68, 7.434], [9.09, 5.178, 6.189], [4.573, 6.82, 11.388], [5.279, 3.87, 8.854], [3.743, 10.075, 12.603], [10.352, 9.984, 6.658], [3.102, 1.785, 11.111], [0.114, 0.932, 14.639], [9.738, 0.863, 8.789], [0.578, 6.005, 12.483], [5.798, 6.813, 7.072], [8.766, 5.837, 10.227], [4.536, 1.378, 8.895], [9.944, 0.983, 7.188], [3.575, 8.362, 7.52], [2.591, 8.424, 14.6], [6.461, 5.6, 6.243], [4.053, 2.76, 14.563], [6.073, 9.755, 6.913], [4.361, 4.333, 12.4], [9.519, 5.755, 8.807], [6.605, 8.215, 6.761], [3.15, 3.108, 7.279], [6.627, 10.364, 8.329], [1.504, 2.949, 9.207], [10.481, 7.232, 6.917], [4.01, 1.214, 22.452], [9.404, 1.619, 13.825], [0.508, 7.936, 23.842], [0.505, 9.189, 22.259], [6.579, 9.617, 18.258], [5.757, 5.351, 22.742], [5.935, 2.558, 20.221], [0.51, 6.464, 22.454], [5.756, 3.976, 24.212], [7.504, 9.191, 22.259], [9.257, 5.353, 22.742], [4.01, 2.684, 23.844], [4.077, 5.204, 18.721], [0.573, 3.659, 20.045], [9.348, 2.138, 17.505], [9.301, 5.052, 20.638], [7.507, 6.467, 22.452], [9.153, 2.737, 19.613], [1.275, 9.896, 18.175], [0.511, 3.938, 22.262], [6.256, 7.164, 17.211], [5.762, -0.033, 20.558], [2.372, 6.368, 18.919], [0.624, 9.265, 20.057], [2.408, 1.261, 18.583], [2.259, 1.536, 24.269], [2.257, 3.977, 24.22], [9.27, 6.472, 16.915], [7.534, 3.762, 20.192], [9.253, 1.538, 24.269], [2.26, 6.788, 24.27], [7.374, 4.986, 18.637], [0.688, 2.273, 18.402], [5.775, 6.485, 19.05], [1.832, 7.074, 17.136], [5.757, 9.228, 24.217], [7.508, 1.219, 22.443], [4.008, 6.466, 22.45], [2.291, -0.023, 20.556], [9.255, 0.102, 22.743], [4.074, 3.731, 20.115], [5.756, 6.785, 24.269], [9.258, 6.787, 24.268], [4.014, 9.19, 22.257], [4.005, 3.939, 22.261], [2.257, 0.102, 22.742], [2.26, 5.073, 20.609], [2.174, 7.892, 20.272], [0.507, 1.214, 22.459], [3.942, 9.05, 20.136], [4.009, 7.935, 23.842], [9.209, 10.063, 20.482], [2.258, 9.228, 24.211], [7.508, 2.686, 23.838], [5.725, 1.13, 18.768], [5.764, 5.093, 20.661], [7.508, 3.943, 22.256], [5.762, 1.534, 24.266], [7.507, 7.936, 23.843], [9.256, 3.979, 24.213], [5.76, 0.099, 22.741], [2.335, 2.611, 20.224], [-0.454, 0.679, 16.182], [9.189, 6.129, 18.806], [7.362, 9.127, 20.175], [0.088, 5.077, 13.721], [0.508, 2.687, 23.846], [4.011, 10.324, 18.513], [2.258, 5.349, 22.746], [9.253, 9.229, 24.214], [-0.273, 7.86, 19.002], [5.16, 9.103, 15.892], [7.099, 4.964, 15.879], [6.598, 3.599, 13.688], [0.539, 5.354, 16.034], [4.651, 8.516, 13.662], [6.958, 0.822, 14.777], [3.99, 7.72, 18.545], [0.467, 9.942, 14.052], [4.169, 2.396, 18.517], [7.31, 1.779, 17.753], [5.6, 7.916, 20.488], [0.599, 5.115, 18.612], [3.056, 8.95, 16.841], [2.817, 1.263, 16.528], [7.419, 9.015, 11.306], [9.905, 8.624, 16.799], [9.432, 3.378, 12.723], [6.603, 8.874, 13.154], [2.161, 3.899, 16.018]]}, "run_times": ["melt and quench of 2 cells with the learned potential PET-MAD, 64 runs (162 atoms): 2,376 to 4,956 s each on 4 vCPUs (AMD EPYC, Intel Xeon).", "r²SCAN relaxation, 126 runs (162 atoms): 130 to 880 s each on 16 vCPUs (AMD EPYC, Intel Xeon).", "HSE06 single point, 4 runs (162 atoms): 788 to 1,684 s each on 16 vCPUs (Intel Xeon)."]}